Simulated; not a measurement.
{"formula": "Zn2In2S5", "space_group": "R3m", "property": "relaxed structure and ground state", "method": {"name": "PBE0", "program": "dft", "in_general": "The crystal is relaxed with density functional theory in a plane-wave PAW code, using PBE0, a hybrid functional with a quarter of exact exchange, with spin. DFT starts from a learned potential's guess (PET-MAD or PET-OMat) where that lies near the starting structure, and from the starting structure too where the guess goes far. A few collinear magnetic orders are tried wherever a moment survives, and the relaxation keeps the starting symmetry unless such an order lowers it. All this is at 0 K, for perfectly ordered crystals, without zero-point energy, spin–orbit coupling, a Hubbard U or long-range dispersion forces. Here r²SCAN relaxes each crystal first and searches its magnetic orders. PBE0 then relaxes it again on a coarser k-mesh, and its energy is corrected to the usual mesh by the change that r²SCAN shows between the two. In HSE06, where we tested it, that leaves an error of about 2 meV per atom in an insulator, and up to 20 in a metal. Where both functionals give a crystal no moments and a gap of over 0.15 eV, and r²SCAN shows that the coarser mesh displaces its structure, that is corrected in the same way."}, "structure": {"cell": {"a": 3.893, "c": 45.729}, "sites": [["Zn", "3a", 0, 0, 0], ["Zn", "3a", 0, 0, 0.1692], ["In", "3a", 0, 0, 0.4069], ["In", "3a", 0, 0, 0.5853], ["S", "3a", 0, 0, 0.095], ["S", "3a", 0, 0, 0.2244], ["S", "3a", 0, 0, 0.3527], ["S", "3a", 0, 0, 0.489], ["S", "3a", 0, 0, 0.9511]], "relaxed_in": "PBE0", "starting_structure": "a calculated one from the Materials Project", "before_relaxation": {"space_group": "R3m", "cell": {"a": 3.922, "c": 46.897}, "sites": [["Zn", "3a", 0, 0, 0], ["Zn", "3a", 0, 0, 0.1711], ["In", "3a", 0, 0, 0.4051], ["In", "3a", 0, 0, 0.5868], ["S", "3a", 0, 0, 0.094], ["S", "3a", 0, 0, 0.2259], ["S", "3a", 0, 0, 0.3517], ["S", "3a", 0, 0, 0.4911], ["S", "3a", 0, 0, 0.9521]]}}, "values": {"volume_Å3_per_atom": 22.23, "density_g_per_cm3": 4.32, "formation_energy_eV_per_atom": -0.745, "band_gap_eV": 1.42, "least_direct_gap_eV": 1.42, "magnetic_order": "none"}, "notes_on_the_results": {"notes": ["Relaxed Zn₂In₂S₅: space group R3m, 9 atoms in the primitive cell, 22.23 Å³ per atom, 4.32 g/cm³", "Neighbours: Zn1 and Zn2 have 4 S at 2.24 to 2.53 Å [ZnS₄ tetrahedron, angles 105 to 113°]. In1 has 4 S (3 at 2.45 and 1 at 2.48 Å) [InS₄ tetrahedron, angles 105 to 114°]. In2 has 6 S (3 at 2.58 and 3 at 2.69 Å) [InS₆ octahedron, angles 85 to 98°]. S1 has 3 In at 2.45 Å. S2 has 1 Zn at 2.53 Å and 3 In at 2.58 Å. S3 has 3 Zn at 2.42 Å and 1 In at 2.48 Å. S4 has 3 Zn at 2.33 Å. S5 has 1 Zn at 2.24 Å and 3 In at 2.69 Å. The shortest Zn–Zn distance is 3.89 Å and In–In 3.89 Å.", "The strongest bonds, judged by their lengths, form layers, and the shortest contact between those is Zn–S at 3.39 Å.", "Formation energy: −0.745 eV per atom, from hcp Zn (space group P6_3/mmc), tetragonal In (space group I4/mmm) and orthorhombic S₈ (space group Fddd).", "Magnetism: no moments.", "r²SCAN had relaxed the crystal to 22.13 Å³ per atom.", "Band gap (PBE0): 1.42 eV, direct, at Γ. The valence bands are as high at the zone-boundary point k = (0, 0, 1.5), to within 0.01 eV. On this structure r²SCAN's gap is 0.30 eV, and direct. Here k is in the reciprocal axes of the conventional cell."]}, "run_times": {"this_calculation": ["r²SCAN single point, 6 runs (9 atoms): from 4 s (100 k-points, light settings) to 7 s (200 k-points) on 4 vCPUs (AMD EPYC), summing to 36 s.", "r²SCAN relaxation (9 atoms, 121 k-points, 7 steps): 12 s on 4 vCPUs (AMD EPYC).", "r²SCAN relaxation (9 atoms, 200 k-points, 2 steps): 8 s on 16 vCPUs (AMD EPYC).", "PBE0 relaxation (9 atoms, 49 k-points, 7 steps): 44 s on 16 vCPUs (AMD EPYC).", "r²SCAN single point with band energies, 2 runs (9 atoms, 128 k-points): 7 s (bands at 13 k-points) and 13 s (bands at 88 k-points) on 4 vCPUs (AMD EPYC).", "PBE0 single point (9 atoms, 100 k-points): 28 s on 16 vCPUs (Intel Xeon).", "PBE0 single point with band energies (9 atoms, 100 k-points, bands at 1 k-point): 30 s on 16 vCPUs (AMD EPYC).", "Together these used 34 vCPU-minutes."]}}